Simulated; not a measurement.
{"formula": "Pb2MnO4", "space_group": "P-42_1c", "property": "relaxed structure and ground state", "method": {"name": "BEEF-vdW", "program": "VASP 6.6.1", "in_general": "The crystal is relaxed with density functional theory in VASP, a plane-wave PAW code, using BEEF-vdW, a nonlocal van der Waals functional that was trained on molecules, solids and surfaces, with spin. DFT starts from a learned potential's guess (PET-MAD or PET-OMat) where that lies near the starting structure, and from the starting structure too where the guess goes far. A few collinear magnetic orders are tried wherever a moment survives, and the relaxation keeps the starting symmetry unless such an order lowers it. All this is at 0 K, for perfectly ordered crystals, without zero-point energy, spin–orbit coupling or a Hubbard U. VASP gives the energies, forces and stresses, and our own optimiser moves the atoms and the cell, with the stress corrected for the finite cutoff.", "caveats": ["Spin–orbit coupling, which is left out, may narrow this gap. In our tests on 186 insulators with lead, pooled over methods from PBE and r²SCAN to hybrids and G₀W₀, it took 0.3 eV off the gap in the median, and up to 1.4."]}, "structure": {"cell": {"a": 13.141, "c": 5.232}, "sites": [["Pb", "8e", 0.0024, 0.3274, 0.2067], ["Pb", "8e", 0.0792, 0.1254, 0.7557], ["Mn", "8e", 0.1954, 0.7725, 0.7631], ["O", "8e", 0.061, 0.7743, 0.898], ["O", "8e", 0.0873, 0.1862, 0.3404], ["O", "8e", 0.1449, 0.7213, 0.4379], ["O", "8e", 0.176, 0.2579, 0.9256]], "relaxed_in": "BEEF-vdW", "starting_structure": "a measured one from the Crystallography Open Database", "before_relaxation": {"space_group": "P-42_1c", "cell": {"a": 12.773, "c": 5.142}, "sites": [["Pb", "8e", 0.007, 0.3308, 0.2039], ["Pb", "8e", 0.0776, 0.1221, 0.7563], ["Mn", "8e", 0.1959, 0.7719, 0.7633], ["O", "8e", 0.055, 0.772, 0.928], ["O", "8e", 0.082, 0.186, 0.38], ["O", "8e", 0.138, 0.713, 0.445], ["O", "8e", 0.165, 0.251, 0.945]]}}, "values": {"volume_Å3_per_atom": 16.13, "density_g_per_cm3": 7.84, "formation_energy_eV_per_atom": -1.423, "band_gap_eV": 1.43, "least_direct_gap_eV": 1.48, "magnetic_order": "antiferromagnetic", "net_spin_moment_μB_per_formula_unit": 0.0, "largest_atomic_spin_moment_μB": 2.45}, "measured": ["Measured at an unlisted temperature: a = 12.773 Å and c = 5.142 Å (Teichert and Müller-Buschbaum, Zeitschrift für anorganische und allgemeine Chemie, 1991; COD 2002499). The relaxed volume is 7.7% larger. In the measured cell, the relaxed fractional coordinates put every atom within 0.22 Å of its measured place. One Pb atom's 3 nearest O in the measured crystal lie at a mean of 2.22 Å, and in the relaxed one the same atoms lie at a mean of 2.34 Å. Either the calculation or the measurement may be at fault, since published coordinates are often much less sure than the cell."], "notes_on_the_results": {"notes": ["Relaxed Pb₂MnO₄: space group P-42_1c, 56 atoms in the primitive cell, 16.13 Å³ per atom, 7.84 g/cm³", "Neighbours: Pb1 has 4 O (3 at 2.26 to 2.37 and 1 at 2.86 Å) [PbO₃ trigonal pyramid; 2 more O at 3.28 to 3.35 Å]. Pb2 has 5 O (3 at 2.32 to 2.38 and 2 at 2.78 to 2.82 Å) [2 more O at 3.16 to 3.17 Å]. Mn has 6 O at 1.90 to 1.97 Å [MnO₆ octahedron, angles 80 to 100°]. O1 has 1 Mn at 1.90 Å and 3 Pb (1 at 2.26, 1 at 2.38 and 1 at 2.78 Å). O2 has 1 Mn at 1.92 Å and 2 Pb at 2.27 and 2.32 Å. O3 and O4 have 2 Mn at 1.94 to 1.97 Å (99 to 100° apart) and 2 Pb (1 at 2.33 to 2.37 and 1 at 2.82 to 2.86 Å). The shortest Mn–Mn distance is 2.98 Å, Pb–Mn 3.31 Å and Pb–Pb 3.67 Å.", "DFT ends in this structure both from the starting structure and from a learned potential's guess.", "Formation energy: −1.423 eV per atom, from fcc Pb (space group Fm-3m), α-Mn (space group I-43m, taken as ferrimagnetic, unlike the real metal) and O₂ molecules.", "Magnetism: antiferromagnetic, with no net moment. Spins are opposed in all of the Mn–Mn pairs at 2.98 Å. The spins form alternating (001) layers, 2.6 Å apart. The moments within atomic spheres, whose radii are about 0.4 of each atom's shortest bond and so grow with it, are Mn ±2.45 μB. A doubled cell would be over our limit of 80 atoms, so spins that are one cell apart were parallel in every start.", "This is the lowest state found from five collinear starts. On the structure relaxed from parallel spins, rougher runs with fewer k-points give the states these energies in meV per Mn, by the share of Mn–Mn pairs that are opposed: this order (all at 2.98 Å and all at 6.10 Å), −9.6; all at 2.98 Å and none at 6.10 Å, −7.5; none at 2.98 Å and all at 6.10 Å, −3.1; parallel, 0. With each relaxed and with the full k-points, this state lies 10.6 meV per Mn below parallel spins. The list leaves out the state without moments, which lies at +1603.", "Band gap (BEEF-vdW): 1.43 eV, indirect, from Γ to a point near k = (0.01, 0, 0.37). The least direct gap is 1.48 eV, at a point near k = (0.01, 0, 0.37). Spin–orbit coupling, which is left out, may narrow this gap. In our tests on 186 insulators with lead, pooled over methods from PBE and r²SCAN to hybrids and G₀W₀, it took 0.3 eV off the gap in the median, and up to 1.4. Here k is in the reciprocal axes of the conventional cell."]}, "run_times": {"this_calculation": ["The learned potential PET-OMat, first guess at the structure, which DFT may not use (56 atoms): 12 s on 4 vCPUs (AMD EPYC).", "VASP, BEEF-vdW single point, 9 runs (56 atoms): from 6.0 min (6 k-points, light settings) to 37 min (24 k-points, spin-polarised) on 32 vCPUs, summing to 2.2 h.", "The learned potential PET-OMat, finite-difference Hessian to precondition DFT's relaxation, 3 runs (56 atoms): 23 to 27 s each on 4 vCPUs (AMD EPYC), summing to 76 s.", "VASP, BEEF-vdW relaxation, 3 runs (56 atoms, spin-polarised): from 43 min (6 k-points, 3 steps) to 1.9 h (6 k-points, 8 steps) on 32 vCPUs, summing to 3.8 h.", "VASP, BEEF-vdW single point with band energies (56 atoms, 24 k-points, bands at 116 k-points, spin-polarised): 6.5 h on 32 vCPUs (AMD EPYC).", "Together these used 399 vCPU-hours."]}}